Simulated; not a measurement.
{"material": "amorphous B₇₄Si₂₆ at 2.229 g/cm³", "family": "covalent amorphous films", "design": {"base": "B", "second": "Si", "second_percent": 26, "third": null, "third_percent": 0, "fourth": null, "fourth_percent": 0, "packing": 93}, "nominal_atomic_percent": {"B": 74.0, "Si": 26.0}, "method": "One cell of this glass, which learned potentials quenched from the melt and DFT then relaxed. One cell's values scatter about the glass's. Springs hindered gas molecules from forming while it was hot, and where there is Si they also hinder any O from bonding to C or H. The density is an input. So fast a quench leaves far more dangling bonds than a real film has, and the composition may really crystallise or unmix. VASP then calculated the cells in r²SCAN+rVV10 at one k-point, without spin. A cell counts as relaxed if no force is over 0.15 eV/Å. A learned potential proposes how the ions follow a strain or a field, and directions in which it slides are pinned. That can leave one cell's modulus a fifth too high. The moduli are Voigt's averages, an upper bound. Neighbours are counted within 0.4 Å of the sum of their covalent radii but not across four-membered rings, and their means are over the atoms other than hydrogen. The mean bond length averages each kind of bond's median, and leaves out bonds to hydrogen. The formation energy is from the elements' crystals and molecules, whose runs had their own cutoff and k-meshes, with no correction. The electrons' responses are plain r²SCAN's. The spectrum is of independent electrons on a finer mesh, with the empty bands raised by HSE06's shift. The index is at 633 nm, from ε∞ in a finite field, with that spectrum's dispersion. A defect's absorption can pull a cell's index below √ε∞.", "check_against_measurements": {"summary": "Against measurements on deposited films, at their measured densities, this method's mean error, and its root-mean-square error in a change, were: Young's modulus 15% high and 31% (9 cases, and 4 with no value); index 31% high and 76% (10 cases, and 7 with no value); dielectric constant κ 4% low and 23% (13 cases, and 1 with no value). Over amorphous materials of all sorts, they were 1% high and 2% for 50 bond lengths, and 1% high and 13% for 53 coordination numbers. The index did no better than predicting no change. No formation energy or thermal conductivity was compared.", "properties": {"Young's modulus": {"bar": "missed, with an error in a change of 31%, against a bar of 22% and 143% for predicting no change", "least_change_taken_as_resolved": "37%"}, "dielectric constant κ": {"bar": "missed, with an error in a change of 23%, against a bar of 15% and 40% for predicting no change", "least_change_taken_as_resolved": "27%"}, "mean bond length": {"bar": "missed, with an error in a change of 2.7% among films, against a bar of 2% and 22% for predicting no change", "least_change_taken_as_resolved": "4%"}, "mean coordination number": {"bar": "missed, with an error in a change of 13% (15% among films), against a bar of 10% and 69% for predicting no change", "least_change_taken_as_resolved": "17%"}}, "failed": {"refractive index": "an error in a change of 76%, against a bar of 3.5% and 18% for predicting no change"}}, "atoms_in_the_cell": {"B": 74, "Si": 26}, "density_g_per_cm3": 2.229, "youngs_modulus_gpa": 196.399, "mean_coordination": 5.28, "mean_bond_length_angstrom": 1.922, "formation_energy_ev_per_atom": 0.286, "pressure_gpa": -6.17, "bulk_modulus_gpa": 102.408, "shear_modulus_gpa": 83.194, "electronic_dielectric_constant": 16.701, "hse06_gap_between_levels_at_gamma_ev": 0.692, "failures": [], "structure_from_the_learned_potential": {"cubic_cell_side_angstrom": 10.446, "positions_angstrom": {"B": [[0.991, 1.522, 2.776], [7.135, 6.875, 10.008], [2.205, 9.317, 1.812], [1.002, 2.969, 3.808], [4.02, 10.189, 6.191], [0.918, 5.588, 3.738], [3.985, 7.864, 6.221], [2.376, 7.62, 6.756], [7.984, 6.855, 1.235], [4.011, 3.85, 4.412], [6.716, 5.541, 0.714], [3.371, 8.196, 8.05], [1.769, 1.713, 6.54], [8.954, 10.252, 6.705], [3.621, 4.622, 2.815], [10.035, 5.336, 6.456], [6.394, 6.109, 8.418], [3.643, 6.842, 2.753], [2.216, 4.247, 3.926], [2.384, 0.13, 6.637], [0.218, 2.531, 5.576], [6.587, 10.338, 4.904], [6.943, 1.126, 2.333], [5.308, 9.736, 3.819], [5.424, 6.023, 9.947], [7.616, 1.036, 4.029], [2.797, 4.425, 5.715], [7.524, 10.308, 7.838], [9.662, 5.368, 9.592], [9.174, 0.095, 8.39], [3.503, 8.12, 1.281], [4.823, 2.198, 4.174], [10.309, 6.093, 4.938], [6.29, 1.613, 5.085], [5.216, 1.852, 2.439], [0.891, 8.218, 2.177], [7.255, 4.615, 8.339], [1.586, 0.646, 1.313], [1.903, 2.987, 5.379], [7.937, 5.228, 1.862], [4.775, 8.991, 7.249], [7.005, 3.97, 10.046], [2.787, 3.01, 6.863], [7.466, 7.825, 6.282], [5.488, 0.073, 2.26], [10.284, 0.527, 1.846], [0.847, 6.4, 2.116], [4.513, 4.918, 5.79], [6.934, 9.997, 3.184], [6.474, 8.858, 7.467], [5.471, 4.442, 0.229], [10.131, 9.304, 2.612], [2.342, 0.3, 2.947], [0.335, 0.169, 3.61], [5.068, 6.575, 5.749], [3.501, 10.009, 7.889], [8.046, 2.587, 10.056], [1.869, 9.119, 7.433], [2.323, 5.766, 2.793], [4.117, 0.658, 3.376], [8.539, 4.093, 9.261], [0.542, 9.565, 1.018], [6.55, 2.41, 3.533], [1.41, 9.221, 3.489], [8.196, 6.119, 8.824], [8.045, 10.242, 9.704], [5.605, 4.568, 8.942], [9.716, 3.598, 6.679], [6.101, 7.072, 7.054], [4.904, 0.535, 5.012], [8.22, 3.468, 7.448], [8.952, 6.999, 10.166], [7.406, 9.587, 6.178], [2.25, 7.146, 1.68]], "Si": [[1.602, 5.935, 6.273], [10.358, 8.939, 7.646], [6.548, 1.341, 9.109], [9.78, 8.922, 9.939], [6.679, 8.786, 9.6], [4.877, 9.504, 0.615], [4.208, 0.62, 9.474], [4.245, 3.321, 1.349], [6.624, 2.315, 6.919], [5.391, 5.448, 3.984], [4.669, 3.671, 7.364], [9.761, 5.612, 1.124], [2.351, 9.022, 5.297], [9.581, 2.148, 8.591], [3.938, 7.389, 9.89], [8.444, 1.141, 0.947], [4.576, 7.876, 4.146], [0.582, 4.883, 8.197], [8.217, 8.47, 2.695], [9.103, 6.945, 7.264], [2.646, 1.974, 0.107], [7.433, 4.246, 3.497], [9.586, 4.144, 4.644], [9.521, 0.887, 5.015], [8.626, 7.288, 4.68], [1.483, 2.713, 8.567]]}}, "structure_relaxed_by_dft": {"cubic_cell_side_angstrom": 10.446, "positions_angstrom": {"B": [[1.013, 1.545, 2.779], [7.108, 6.914, 10.049], [2.201, 9.293, 1.784], [0.994, 3.057, 3.769], [3.982, 10.247, 6.207], [0.898, 5.489, 3.704], [3.995, 7.823, 6.263], [2.356, 7.604, 6.726], [7.978, 6.896, 1.302], [4.047, 3.852, 4.44], [6.655, 5.714, 0.834], [3.367, 8.166, 8.001], [1.732, 1.738, 6.524], [8.901, 10.255, 6.614], [3.713, 4.656, 2.833], [10.031, 5.376, 6.505], [6.406, 6.047, 8.475], [3.663, 6.839, 2.737], [2.276, 4.328, 3.965], [2.339, 0.146, 6.645], [0.213, 2.519, 5.589], [6.554, 10.311, 4.881], [6.943, 1.124, 2.321], [5.274, 9.739, 3.808], [5.437, 5.956, 9.991], [7.609, 1.012, 4.026], [2.84, 4.456, 5.734], [7.502, 10.333, 7.745], [9.65, 5.395, 9.626], [9.149, 0.116, 8.316], [3.513, 8.09, 1.271], [4.823, 2.184, 4.183], [10.313, 6.1, 4.951], [6.293, 1.588, 5.088], [5.224, 1.835, 2.444], [0.88, 8.215, 2.195], [7.232, 4.534, 8.289], [1.58, 0.669, 1.298], [1.877, 3.04, 5.403], [7.868, 5.238, 1.918], [4.748, 9.016, 7.205], [6.921, 3.563, 9.772], [2.834, 2.998, 6.824], [7.324, 7.785, 6.255], [5.481, 0.062, 2.237], [10.297, 0.554, 1.834], [0.836, 6.358, 2.132], [4.549, 4.91, 5.852], [6.913, 9.995, 3.172], [6.438, 8.869, 7.517], [5.701, 4.364, 0.304], [10.129, 9.333, 2.616], [2.357, 0.294, 2.933], [0.346, 0.209, 3.608], [5.152, 6.626, 5.694], [3.475, 10.022, 7.869], [8.363, 2.641, 10.069], [1.79, 9.093, 7.358], [2.346, 5.753, 2.798], [4.109, 0.663, 3.362], [8.529, 4.133, 9.251], [0.551, 9.582, 0.998], [6.552, 2.384, 3.535], [1.387, 9.226, 3.489], [8.163, 6.066, 8.917], [7.998, 10.342, 9.719], [5.617, 4.506, 8.982], [9.772, 3.645, 6.686], [6.102, 7.024, 7.137], [4.88, 0.54, 5.006], [8.231, 3.503, 7.332], [8.921, 7.037, 10.234], [7.343, 9.518, 6.139], [2.251, 7.14, 1.725]], "Si": [[1.592, 5.921, 6.219], [10.274, 8.918, 7.639], [6.473, 1.39, 9.116], [9.708, 8.968, 9.962], [6.67, 8.81, 9.587], [4.839, 9.499, 0.577], [4.156, 0.628, 9.459], [4.337, 3.344, 1.383], [6.709, 2.26, 6.901], [5.424, 5.37, 4.064], [4.726, 3.621, 7.38], [9.699, 5.654, 1.167], [2.264, 9.051, 5.306], [9.677, 2.121, 8.413], [3.93, 7.347, 9.862], [8.496, 1.168, 0.97], [4.554, 7.885, 4.145], [0.578, 4.894, 8.221], [8.224, 8.507, 2.717], [9.017, 6.899, 7.337], [2.664, 2.026, 0.13], [7.459, 4.199, 3.529], [9.651, 4.119, 4.598], [9.512, 0.901, 5.004], [8.739, 7.442, 4.76], [1.543, 2.732, 8.571]]}}, "run_times": ["melt and quenches on learned NEPs in LAMMPS, and an anneal on PET-MAD-S 1.6, 6 runs (100 atoms): 4,993 to 5,432 s each on 4 vCPUs (AMD EPYC).", "r²SCAN+rVV10 relaxation in VASP, 6 runs (100 atoms): 321 to 542 s each on 16 vCPUs (AMD EPYC, Intel Xeon).", "r²SCAN response to a field in VASP, 2 runs (100 atoms): 502 to 982 s each on 16 vCPUs (AMD EPYC, Intel Xeon).", "r²SCAN+rVV10 force constants in VASP, 2 runs (100 atoms): 337 to 496 s each on 16 vCPUs (AMD EPYC, Intel Xeon).", "r²SCAN+rVV10 elastic constants in VASP, 6 runs (100 atoms): 443 to 787 s each on 16 vCPUs (AMD EPYC, Intel Xeon).", "HSE06 levels in VASP, 4 runs (100 atoms): 36 to 48 s each on 16 vCPUs (AMD EPYC, Intel Xeon).", "r²SCAN optical spectrum in VASP, 4 runs (100 atoms): 153 to 241 s each on 16 vCPUs (AMD EPYC, Intel Xeon).", "r²SCAN response to a field in VASP, with no result, 2 runs: 20 to 44 s each on 16 vCPUs (AMD EPYC, Intel Xeon)."]}